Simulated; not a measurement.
{"material": "amorphous SiO₂/largely crystalline HfO₂ with an oxide layer of 50% Ba and 50% Y", "family": "dipole layers between amorphous silica and largely crystalline hafnia", "design": {"dopant": "Y", "codopant": "Ba", "share": 50}, "added_cations_1e14_per_cm2": {"Ba": 3.63, "Y": 3.63}, "method": "Learned potentials made this structure. NEP89 quenched the two films, and PET-MAD relaxed them, and then, with every mass set to 25 u, melted the middle of the stack at 5000 K, held it at 3200 K for 4.5 ps, cooled it to 1400 K in 9 ps and then to 100 K, and relaxed it. r²SCAN in our DFT code at 500 eV (PAW, Γ point, dipole correction) then relaxed it for up to 12 steps, towards 0.12 eV/Å. Atoms tagged 0 stayed where the potentials put them, and those tagged 2 moved as one body. The undoped stacks' and crystalline oxides' values were calculated beforehand in our DFT code, with the same PAW files. A threshold shift is the vacuum step of a blank, which is the same stack with a layer of HfO₂, less this stack's.", "check_against_measurements": {"summary": "This method missed its check against measured shifts twice. At first, against the stack with no layer, only three of La, Al, Y, Mg and Sc had the right sign, where four were asked. The blank was brought in after that, and Ti, Ta, Sr and three lanthanides were tried, the last with Y standing in for them in the melt. Differences between layers were then 0.32 V off (root mean square), where 0.25 was allowed and predicting no change gives 0.44. Against the blank, ten of the 11 shifts were too negative, and two of the three measured as positive weren't reproduced. The most negative shift was about twice the largest reported for it, and for the four new elements with negative measured shifts, differences were no better than predicting none. So the check supports a large change's direction, and not its size. Most measured doses are unknown, and two values are inferred from abstracts. The other elements, and the gap, thickness and energy, are unchecked.", "properties": {"threshold shift": {"bar": "missed, with differences between layers 0.32 V off, where 0.25 was allowed and predicting no change gives 0.44, and two of three measured positive shifts not reproduced", "least_change_taken_as_resolved": "0.75 V"}}}, "limits": "There is no silicon channel, gate metal or fixed charge, and the layer was put at the interface by hand. The potentials have no explicit long-range electrostatics. PET-MAD's energies favour large dipoles more than r²SCAN's do, so it probably exaggerates differences between layers. The slab's free faces can set its gap. The melt's height is fixed by an assumed volume for each oxide, which the added thickness mostly repeats.", "zero_of_the_shifts": "The blank only adds HfO₂ to HfO₂, which should shift nothing, yet its vacuum step lies 0.26 ± 0.05 V from that of the stack with no layer, for an unknown cause. So the zero of these shifts is unsure by about that much, and those from the blank were mostly more negative than the measured ones.", "cells": 128, "threshold_shift_V": {"mean": -1.091, "standard_error": 0.063}, "added_thickness_angstrom": {"mean": 2.862, "standard_error": 0.024}, "slab_gap_r2SCAN_plus_HSE06_opening_eV": {"mean": 4.868, "standard_error": 0.042}, "energy_per_cation_from_crystalline_oxide_eV": {"mean": -0.833, "standard_error": 0.029}, "single_cells_shifts_V": [-0.79, -1.1, -2.25, -1.33, -1.65, -1.34, -1.31, -1.29, -1.66, -0.32, -0.58, -1.55, -1.72, -1.74, -0.24, -0.68, -2.73, -1.35, -1.93, -1.8, -2.31, -2.86, -1.0, -1.33, -0.48, -0.25, -1.91, -2.27, -1.03, -0.72, -0.95, -0.72, -1.85, -0.13, -0.66, -0.83, -1.86, -0.8, 0.82, -1.44, -1.2, -1.2, -0.91, -1.01, -0.57, -0.64, 0.19, -0.51, -1.23, -1.03, -0.07, -0.75, 0.05, -2.0, -1.0, -0.52, -1.86, -0.93, -0.58, -1.59, -0.35, -1.59, -0.63, -0.94, -1.69, -1.42, 0.69, -1.89, -1.06, -0.49, -0.2, 0.07, -0.35, -1.18, -0.85, -1.77, -2.33, -2.12, -2.21, -1.09, -1.96, -0.66, -2.54, -1.16, -0.61, -1.27, -0.27, -1.0, -2.12, -0.99, -1.08, -0.96, -0.54, -0.23, 0.34, -0.17, -0.79, -1.55, -1.35, -1.64, -2.07, -1.02, -0.26, -0.22, -1.75, -0.96, -0.47, -0.68, -2.26, -1.78, -1.35, -2.0, -1.0, -1.2, -0.92, -0.2, -1.57, -0.66, -1.01, -0.72, -1.29, -1.84, 0.19, -1.53, -1.47, -1.38, -0.51, -0.47], "report": "Means over 128 cells, each ± its standard error. Learned potentials melted, quenched and relaxed them, and r²SCAN relaxed their middles further.\nThreshold shift from the blank: −1.09 ± 0.06 V. Single cells scatter by 0.71 V, with quartiles of −1.61, −1.02 and −0.60 V.\nThat is a dipole of −0.40 ± 0.02 D for each added cation, counted positive where the hafnia's side is positive.\nFrom the stack with no layer, the shift would be −0.83 ± 0.07 V. The check against measurements didn't settle which zero is better.\nFormal ionic charges on the same atoms, with no electronic screening, would give −1.61 ± 0.27 V from the blank.\nIn 4 of the cells, HSE06 at fixed atoms moves the shift by −0.02 ± 0.01 V. That isn't included.\nNo measured shift was compared for Ba.\nMeasured with Y alone, in other stacks: −0.14 V for 0.1 nm of its oxide, and −0.22 V for 0.7 nm (Zheng et al., IEEE Transactions on Electron Devices, 2022).\nBa: effective coordination number 5.5, with Ba–O bonds of 2.71 Å. Of its oxygens, 57% also bind Si and 48% Hf. Its depths have a standard deviation of 2.1 Å.\nY: effective coordination number 5.2, with Y–O bonds of 2.26 Å. Of its oxygens, 43% also bind Si and 59% Hf. Its depths have a standard deviation of 1.9 Å.\nAgainst the stack with no layer, Si–O–Si bridges change by −1.8 ± 0.2 a cell, and oxygens on just one Si by +3.8 ± 0.4. Against the blank, whose HfO₂ itself opens about two bridges, they change by +0.2 ± 0.2 and −0.3 ± 0.4.\nThickness added to the stack with no layer: +2.86 ± 0.02 Å. The melt was held 2.94 Å taller, by an assumed 40.5 Å³ for each added cation with its oxygen, so this thickness mostly repeats an input.\nGap of the whole slab: 4.87 ± 0.04 eV, against 5.09 in the blank. It is r²SCAN's mean of 3.88 eV, plus the 0.99 eV that HSE06 adds in 4 of the cells.\nIn r²SCAN the highest filled state lies 94% on O, with 31% in the two unmelted outer layers. In r²SCAN the lowest empty state lies 56% on O, 23% on Hf, 11% on Si, 6% on Ba, with 49% in the two unmelted outer layers. A state's shares are as our DFT code divides it among the atoms, and another division would give other shares.\nEnergy to take in a cation from BaO (space group 225, relaxed in r²SCAN in VASP) and Y₂O₃ (space group 206, relaxed in r²SCAN in VASP): −0.83 ± 0.03 eV. It includes what the fast quench leaves in the glass.\nr²SCAN's root mean square force on the melted atoms was 0.25 eV/Å before it relaxed them. The largest force left in a cell has a median of 0.10 eV/Å, and is at most 2.84.", "run_times": ["melt and quench of 2 cells with the learned potential PET-MAD, 64 runs (162 atoms): 2,029 to 4,530 s each on 4 vCPUs (AMD EPYC, Intel Xeon).", "r²SCAN relaxation in our DFT code, 128 runs (162 atoms): 105 to 1,453 s each on 16 vCPUs (AMD EPYC, Intel Xeon).", "HSE06 single point in our DFT code, 4 runs (162 atoms): 361 to 460 s each on 16 vCPUs (AMD EPYC)."]}